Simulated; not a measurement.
{"formula": "CrMnFeSb", "space_group": "F-43m", "property": "relaxed structure and formation energy", "method": {"name": "r²SCAN", "program": "dft", "known_error": "On magnetic metals in our tests, it missed measured formation enthalpies by 0.08 eV per atom and volumes by 2% on average. Its competing phases and elements may have used any of our builds. Put on one zero, their energies agreed within 0.13 meV per atom in nine of ten, but about one magnetic run in fifty ended in another state."}, "notes": ["A learned potential took the relaxation's first steps, and DFT finished it. No distortion of lower symmetry was looked for, except any that an order of spins or orbitals brings, so the crystal may be unstable against one.", "The values with spin–orbit coupling rest on a further run, with no atom moved and the spins started along c. All the others leave it out.", "The hull is built from a list of measured and predicted phases of these elements, in the same method. Most of those were relaxed by a learned potential and then loosely by DFT, which in a few left the potential's cell as it was.", "In our tests the cohesive energies of 22 transition metals missed by 0.4 eV per atom on average, and a compound carries its elements' errors in proportion.", "The states at the Fermi level are averaged over about 0.1 eV.", "Our list of phases has no other structure of this formula, so none was compared.", "r²SCAN puts the magnetic metals Cr, Fe and Co too low in energy beside many of their compounds, so one that has been made can seem unstable, most of all where that element is among its competing phases. In our tests, the formation energies of CoSb, Co₂P, Zr₂Co, HfCo₂, FeGe, FeSi and Cr₃Si lay about 0.1 to 0.2 eV per atom above measured ones, but those of Pt's alloys with Cr or Fe (CrPt₃, FePt, FePt₃ and Fe₃Pt) lay about as far below.", "r²SCAN can give a metal moments that are too large, or that the real one lacks, and can choose the wrong order."], "values": {"formation_energy_eV_per_atom": 0.068, "energy_above_hull_meV_per_atom": 185, "cohesive_energy_eV_per_atom": 3.41, "band_gap_eV": 0.0, "states_at_fermi_level_per_eV_per_atom": 0.28, "unenhanced_sommerfeld_coefficient_mJ_per_K2_per_mol_of_atoms": 0.67, "density_g_per_cm3": 8.05, "volume_Å3_per_atom": 14.68, "magnetic_order": "ferrimagnetic", "kind_of_order_is_decided_in_this_method": true, "net_moment_μB_per_formula_unit": 2.0, "formation_energy_with_spin_orbit_eV_per_atom": 0.071, "band_gap_with_spin_orbit_eV": 0.0, "states_at_fermi_level_with_spin_orbit_per_eV_per_atom": 0.28, "dimensions_of_bonding": 3, "is_polar": false, "nearest_neighbours_Å": {"Cr–Mn": 2.67, "Cr–Sb": 2.67, "Mn–Fe": 2.67}, "neighbours": {"Cr": "4 Sb at 2.67 Å, 4 Mn at 2.67 Å and 6 Fe at 3.08 Å", "Mn": "4 Cr at 2.67 Å, 4 Fe at 2.67 Å and 6 Sb at 3.08 Å", "Fe": "4 Mn at 2.67 Å, 4 Sb at 2.67 Å and 6 Cr at 3.08 Å", "Sb": "4 Cr at 2.67 Å, 4 Fe at 2.67 Å and 6 Mn at 3.08 Å"}, "lowest_mixture_of_other_formulas": [{"formula": "MnSb", "space_group": "P6_3/mmc", "share_of_atoms": 0.5, "formation_energy_eV_per_atom": -0.235, "structure_is_from": "the Materials Project"}, {"formula": "Cr", "share_of_atoms": 0.25}, {"formula": "Fe", "share_of_atoms": 0.25}], "energy_above_that_mixture_meV_per_atom": 185}, "structure": {"cell": {"a": 6.169}, "sites": [["Cr", "4a", 0, 0, 0], ["Mn", "4c", 0.25, 0.25, 0.25], ["Fe", "4b", 0.5, 0.5, 0.5], ["Sb", "4d", 0.75, 0.75, 0.75]], "relaxed_in": "r²SCAN", "before_relaxation": {"source": "a calculated one from the Open Quantum Materials Database", "space_group": "F-43m", "cell": {"a": 6.04}, "sites": [["Cr", "4a", 0, 0, 0], ["Mn", "4c", 0.25, 0.25, 0.25], ["Fe", "4b", 0.5, 0.5, 0.5], ["Sb", "4d", 0.75, 0.75, 0.75]]}}, "notes_on_the_results": {"notes": ["The formation energy is relative to antiferromagnetic bcc Cr, antiferromagnetic δ-Mn (lower in r²SCAN than its usual form), ferromagnetic bcc Fe and rhombohedral Sb.", "It has no gap, as the valence and conduction bands overlap, by at least 0.32 eV.", "With spin–orbit coupling it has no gap, as the valence and conduction bands, of both spins together, overlap by at least 0.31 eV. Without it there is none, as they overlap by at least 0.32 eV. The two overlaps come from different k-points, so a change in them needn't all be the coupling's."]}, "run_times": {"relaxation_and_ground_state": ["The learned potential PET-OMat, first guess at the structure, which DFT may not use (4 atoms): 6 s on 4 vCPUs (Intel Xeon).", "r²SCAN single point, 16 runs (spin-polarised): from 8 s (4 atoms, 8×8×8 k-mesh, light settings) to 29 s (8 atoms, 256 k-points, light settings) on 4 vCPUs (Intel Xeon), summing to 4.1 min.", "r²SCAN single point (8 atoms, 864 k-points, spin-polarised): 6 s on 16 vCPUs (AMD EPYC).", "r²SCAN relaxation (4 atoms, 9×9×9 k-mesh, spin-polarised, 6 steps): 24 s on 4 vCPUs (Intel Xeon).", "r²SCAN relaxation, 3 runs (spin-polarised): from 6 s (4 atoms, 15×15×15 k-mesh, 5 steps) to 22 s (8 atoms, 392 k-points, 6 steps) on 16 vCPUs, summing to 37 s.", "r²SCAN single point with band energies, 3 runs (4 atoms, 15×15×15 k-mesh, spin-polarised): from 26 s (bands at 16 k-points) to 36 s (bands at 132 k-points) on 4 vCPUs (Intel Xeon), summing to 90 s.", "r²SCAN single point with band energies (4 atoms, 15×15×15 k-mesh, bands at 378 k-points, spin-polarised): 15 s on 16 vCPUs (Intel Xeon).", "r²SCAN single point with density of states (4 atoms, 13×13×13 k-mesh, spin-polarised): 21 s on 4 vCPUs (Intel Xeon).", "r²SCAN+SOC single point with density of states (4 atoms, 13×13×13 k-mesh): 15 s on 16 vCPUs (AMD EPYC).", "r²SCAN+SOC single point with band energies (4 atoms, 13×13×13 k-mesh, bands at 16 k-points): 2.5 min on 4 vCPUs (Intel Xeon).", "Together these used 55 vCPU-minutes."]}}